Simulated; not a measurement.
{"material": "amorphous SiO₂/largely crystalline HfO₂ with an oxide layer of 75% Ba and 25% Ta", "family": "dipole layers between amorphous silica and largely crystalline hafnia", "design": {"dopant": "Ta", "codopant": "Ba", "share": 75}, "added_cations_1e14_per_cm2": {"Ba": 5.44, "Ta": 1.81}, "method": "Learned potentials made this structure. NEP89 quenched the two films, and PET-MAD relaxed them, and then, with every mass set to 25 u, melted the middle of the stack at 5000 K, held it at 3200 K for 4.5 ps, cooled it to 1400 K in 9 ps and then to 100 K, and relaxed it. r²SCAN in our DFT code at 500 eV (PAW, Γ point, dipole correction) then relaxed it for up to 12 steps, towards 0.12 eV/Å. Atoms tagged 0 stayed where the potentials put them, and those tagged 2 moved as one body. The undoped stacks' and crystalline oxides' values were calculated beforehand in our DFT code, with the same PAW files. A threshold shift is the vacuum step of a blank, which is the same stack with a layer of HfO₂, less this stack's.", "check_against_measurements": {"summary": "This method missed its check against measured shifts twice. At first, against the stack with no layer, only three of La, Al, Y, Mg and Sc had the right sign, where four were asked. The blank was brought in after that, and Ti, Ta, Sr and three lanthanides were tried, the last with Y standing in for them in the melt. Differences between layers were then 0.32 V off (root mean square), where 0.25 was allowed and predicting no change gives 0.44. Against the blank, ten of the 11 shifts were too negative, and two of the three measured as positive weren't reproduced. The most negative shift was about twice the largest reported for it, and for the four new elements with negative measured shifts, differences were no better than predicting none. So the check supports a large change's direction, and not its size. Most measured doses are unknown, and two values are inferred from abstracts. The other elements, and the gap, thickness and energy, are unchecked.", "properties": {"threshold shift": {"bar": "missed, with differences between layers 0.32 V off, where 0.25 was allowed and predicting no change gives 0.44, and two of three measured positive shifts not reproduced", "least_change_taken_as_resolved": "0.75 V"}}}, "limits": "There is no silicon channel, gate metal or fixed charge, and the layer was put at the interface by hand. The potentials have no explicit long-range electrostatics. PET-MAD's energies favour large dipoles more than r²SCAN's do, so it probably exaggerates differences between layers. The slab's free faces can set its gap. The melt's height is fixed by an assumed volume for each oxide, which the added thickness mostly repeats.", "zero_of_the_shifts": "The blank only adds HfO₂ to HfO₂, which should shift nothing, yet its vacuum step lies 0.26 ± 0.05 V from that of the stack with no layer, for an unknown cause. So the zero of these shifts is unsure by about that much, and those from the blank were mostly more negative than the measured ones.", "cells": 127, "threshold_shift_V": {"mean": -1.09, "standard_error": 0.079}, "added_thickness_angstrom": {"mean": 3.189, "standard_error": 0.026}, "slab_gap_r2SCAN_plus_HSE06_opening_eV": {"mean": 4.789, "standard_error": 0.051}, "energy_per_cation_from_crystalline_oxide_eV": {"mean": -1.317, "standard_error": 0.03}, "single_cells_shifts_V": [1.32, -0.58, -1.07, -1.51, -0.36, -0.85, -1.07, -3.09, -1.23, -2.6, -1.4, -0.79, -1.11, -1.05, 0.08, -0.8, -2.53, -1.82, 0.78, 0.53, -2.87, -1.29, 0.04, -0.68, 0.07, 0.49, -1.23, -1.35, -0.75, -0.04, 0.48, -1.42, -2.37, -1.51, -0.82, -2.15, -2.43, -0.99, -1.58, -0.93, -0.66, 0.17, -1.69, -0.58, -1.36, -1.64, -0.39, -1.25, -1.11, -1.07, -1.19, -1.43, -0.07, -0.64, -0.47, -1.4, -1.41, -0.52, -0.17, -0.46, -1.64, -2.61, -2.24, -1.57, -0.46, -1.21, -1.99, -2.37, -1.66, -0.63, -1.18, -1.2, -0.4, -0.05, -1.44, -2.38, -1.65, -2.6, -1.15, -0.53, -0.26, -3.07, -0.32, -0.31, -1.72, -1.58, -0.95, -2.55, -2.04, -1.24, 0.5, -1.36, -1.11, 0.98, -0.35, -1.77, -1.93, -1.85, -2.47, -2.69, -1.86, -1.16, -0.79, 0.02, -1.31, -2.57, -1.44, -1.58, 0.1, -1.27, -1.93, -0.61, -0.78, -0.5, -0.1, -0.93, -1.34, -0.67, -0.54, -1.67, -1.05, -0.78, -0.66, -0.1, -2.02, 0.97, -1.0], "report": "Means over 127 cells, each ± its standard error. Of its oxygens, 51% also bind Si and 47% Hf. Its depths have a standard deviation of 2.1 Å.\nTa: effective coordination number 4.7, with Ta–O bonds of 1.92 Å. Of its oxygens, 25% also bind Si and 53% Hf. Its depths have a standard deviation of 1.5 Å.\nAgainst the stack with no layer, Si–O–Si bridges change by −0.8 ± 0.2 a cell, and oxygens on just one Si by +1.8 ± 0.4. Against the blank, whose HfO₂ itself opens about two bridges, they change by +1.2 ± 0.2 and −2.3 ± 0.4.\nThickness added to the stack with no layer: +3.19 ± 0.03 Å. The melt was held 3.16 Å taller, by an assumed 43.5 Å³ for each added cation with its oxygen, so this thickness mostly repeats an input.\nGap of the whole slab: 4.79 ± 0.05 eV, against 5.09 in the blank. It is r²SCAN's mean of 3.74 eV, plus the 1.05 eV that HSE06 adds in 4 of the cells.\nIn r²SCAN the highest filled state lies 94% on O, with 28% in the two unmelted outer layers. In r²SCAN the lowest empty state lies 52% on O, 19% on Hf, 12% on Ta, 12% on Si, with 45% in the two unmelted outer layers. A state's shares are as our DFT code divides it among the atoms, and another division would give other shares.\nEnergy to take in a cation from BaO (space group 225, relaxed in r²SCAN in VASP) and Ta₂O₅ (space group 15, relaxed in r²SCAN in VASP): −1.32 ± 0.03 eV. It includes what the fast quench leaves in the glass.\nr²SCAN's root mean square force on the melted atoms was 0.27 eV/Å before it relaxed them. The largest force left in a cell has a median of 0.10 eV/Å, and is at most 2.27.", "run_times": ["melt and quench of 2 cells with the learned potential PET-MAD, 64 runs (163 atoms): 2,052 to 5,131 s each on 4 vCPUs (AMD EPYC, Intel Xeon).", "r²SCAN relaxation in our DFT code, 128 runs (163 atoms): 124 to 1,197 s each on 16 vCPUs (AMD EPYC, Intel Xeon).", "HSE06 single point in our DFT code, 4 runs (163 atoms): 412 to 1,347 s each on 16 vCPUs (AMD EPYC, Intel Xeon)."]}